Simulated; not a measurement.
{"title": "Selective deposition: binding and first reactions of Mo(CO)₆ [hexacarbonylmolybdenum] on amorphous WO₃ with 4.1 OH per nm² (a model of tungsten's native oxide)", "notation": "A star marks what is bound to the surface. CO is carbonyl.", "series": [{"series": "Selective deposition: Mo(CO)₆ [hexacarbonylmolybdenum] on each surface", "what_changes": "the surface"}, {"series": "Selective deposition: each precursor on amorphous WO₃ with 4.1 OH per nm² (a model of tungsten's native oxide)", "what_changes": "the precursor"}], "method": {"slab": "The slab is a free film of fixed area, which a learned potential quenched from the melt, gave three split water molecules on top, and annealed. r²SCAN+rVV10 then relaxed it, and found no lower form in three anneals of 2 ps from 700 K. Its lower part is held, and its back is bare. For this record DFT relaxed all but the 41 held atoms of the slab's 105 (W₂₄H₆O₇₅), in a periodic cell of 13.00 by 13.00 Å at 120° (1.46 nm²) that is 32.5 Å high.", "dft": "Plane-wave PAW DFT, with a cutoff of 540 eV (around which the plane waves fade out), the Γ point alone, Gaussian smearing of 0.01 eV and a dipole correction. Each gas is one molecule in a box, at the same cutoff. Structures were converged on r²SCAN+rVV10's own forces, to 0.03 eV/Å unless a doubt says otherwise, by our optimiser, in which a learned potential only chooses the next point. Each energy is then a single point with a search for lower electronic states, magnetic ones included. The values in HSE06-D3(BJ), optB88-vdW, rev-vdW-DF2 and ωB97M-V are such single points on r²SCAN+rVV10's structures, and not those methods' own minima or saddles. ωB97M-V was run only where r²SCAN+rVV10 gives the slab a gap of over 1.2 eV in all the states concerned.", "search_for_poses": "Poses of the whole molecule were proposed by the learned potential PET-MAD-S 1.6.0 and another learned potential, from 240 starts and by brief heating. DFT relaxed 6 of the lowest. The bound state is the lowest that stayed whole, of those and of the reactions' own starts, and a lower one may exist.", "search_for_reactions": "The sorts of reaction were chosen by rule, from the molecule's groups and the face's sites. Each was searched with the potential PET-MAD (PET-MAD-S 1.6, learned from r²SCAN without spin), with D3(BJ) added, from many docked starts at a few sites of each kind and from the lowest poses, by climbing from half-made bonds and by driving them. A second search with a learned potential proposed further paths. DFT followed the likeliest paths of the likeliest sorts, going by their tops and by how firmly their products are held. A product is its own path's, and a lower one may lie at another site. No barrier was searched for between the gas, the bound state and a path's own start. A lower path, or another reaction altogether, may exist.", "warnings": "The optimiser's points go through the program's interface for dynamics, which can warn of a trajectory's energy whenever the search jumps to an unrelated structure. A real change of electronic state at a given structure shows against its single point, and is then listed as a doubt.", "states": "All of these are r²SCAN+rVV10's, unless a key names another method. An atom's number is its place in the cell, and a bonded neighbour is any atom within about 1.3 times the sum of the covalent radii, which at a saddle can be a mere contact. An imaginary wavenumber is from DFT's curvature along a direction that the optimiser's model gave, so its size is a lower limit. A slab's gap and edges are those of the whole thin slab at its k-points, surface states and underside included, so they aren't the material's own. Where a molecule has no bound empty level, its LUMO is a state of its box. The dipole is the whole cell's, and is positive where its positive end is on top. Lists of vibrations hold the other atoms still, and so can give a smaller imaginary one. Positions are those of the molecule and the atoms that hold it, with the vacuum along +z."}, "known_errors": ["This method's transition states missed our check against measurements: r²SCAN+rVV10 put 18 of 19, mostly of small molecules on silicon and metals, lower against the gas than experiments do, and was off by 0.38 eV on average (76% of their mean size, or 3.7 decades in a rate at 250 °C), and rev-vdW-DF2 by 0.30 eV (59%). A second check judged r²SCAN+rVV10's mean errors by pass marks that we fixed beforehand. Its measurements are mostly of small molecules, and its desorptions mostly of weakly bound ones, near 200 K. The 55 free-energy barriers to desorption from metals were 22% off, mostly too high, which passes, but is no better than guessing one value for all (rev-vdW-DF2 was 30% off, mostly too low, and misses). Without Au and Ag r²SCAN+rVV10's error is 32%, which would miss. The 31 on bare oxides and graphite were 18% off, which passes (rev-vdW-DF2 was 29% off, and misses). The 20 prefactors of desorption were 1.5 decades off, mostly too high, which only just passes, but is no better than guessing one value for all. The 16 free-energy barriers to a first reaction on metals were 26% off, mostly too low, which misses (rev-vdW-DF2 was 26% off, mostly too low, and misses). The 14 free-energy barriers to a layer's decomposition on metals were 51% off, mostly too high, which misses, and is no better than guessing one value for all (rev-vdW-DF2 was 50% off, and misses). The worst was four times too high, in a perfect layer that left its fragments no free site, and 3 more layers gave no value. The 10 chances that a precursor reacts at a collision were 4.2 decades off, too high in 8, which misses, and is no better than guessing one value for all (rev-vdW-DF2 was 4.0 decades off, too high in 8, and misses). About half of those references are our estimates from the dose that saturates a face, whereas the calculation is for its best site. The 12 chances that H₂ or CH₄ reacts at a collision with a metal were 1.6 decades off, too high in 12, which passes (rev-vdW-DF2 was 1.0 decades off, too high in 10, and passes). The 43 full layers' densities were 27% off, which misses. On metals the outcome was right for 42 of 43 molecules that react on heating, and 18 of 27 that leave whole, which misses. Another 5 of its slowest cases hadn't ended. No rate was checked for a precursor of Mo, Ru or Hf, on a native oxide, or for any precursor on a layer.", "In r²SCAN+rVV10, 39 bound states moved by 0.02 eV on average (1% of the binding), and by 0.2 eV at most. The tops of 34 fastest reactions moved by 0.11 eV (11% of the barrier): four were lower by 0.1 to 0.5 eV, and three were higher, the worst by 0.8 and 1.2 eV. Once a slower reaction's top fell by 0.5 eV, which made it the fastest. Both searches share their potentials and their rules for sites, so they can miss the same path.", "Outside the rates, energies are electronic ones, extrapolated to no smearing, with no zero-point, thermal or entropy terms and no spin–orbit coupling. They hold for this slab and coverage, and the slab's size wasn't varied for this case.", "The face is one ideal slab, without steps, defects or impurities other than any that its description names, and it carries one such molecule in each cell.", "These are calculated steps on ideal slabs, and no forecast of whether or where a film grows, even where the methods agree. A rule that we built on such steps called 22 of 50 published cases of selective deposition rightly (44%), where always saying “no selectivity” gets 25."], "doubts": ["This is one patch of 1.5 nm² of one glass, whose sites differ from each other and from other patches'. All of its W is W(VI), where a real native oxide has lower oxides and the metal beneath it, which can take or give electrons.", "Some of these results are doubtful; see the notes after them."], "binding": {"value": {"quantity": "adsorption energy, which is negative where it binds. With its sign turned it's the barrier to desorption, if none lies in the way of adsorption", "eV": {"r²SCAN+rVV10": -0.63, "HSE06-D3(BJ)": -0.79, "optB88-vdW": -0.72, "rev-vdW-DF2": -0.47, "ωB97M-V": -0.66}, "agreement": "The slab's 5 methods with dispersion agree on the sign, and span 0.32 eV, or 51% of r²SCAN+rVV10's value."}, "relaxed_poses_above_the_lowest_in_r²SCAN+rVV10_eV": "0.00, 0.01, 0.01, 0.01, 0.01, 0.03. These are the relaxations' own energies, before any search for a lower magnetic state.", "held_by": "1 hydrogen bond between its O and the face's H", "shortest_distances_Å": {"its O to the face's H": 1.98}, "states": {"the surface alone": {"bonded_neighbours_Å": {"W57": "O71 1.74, O23 1.78, O7 1.83, O10 1.91, O103 2.09", "H102": "O56 0.98"}, "bader_charges_e": {"W57": 3.04, "H102": 0.65}, "gap_eV": {"r²SCAN+rVV10": 2.83, "HSE06-D3(BJ)": 3.83}, "band_edges_from_the_vacuum_eV": {"r²SCAN+rVV10": {"highest_filled": -8.19, "lowest_empty": -5.36}, "HSE06-D3(BJ)": {"highest_filled": -8.97, "lowest_empty": -5.14}}, "dipole_e_Å": 0.36}, "the free molecule": {"bonded_neighbours_Å": {"Mo106": "C115 2.05, C107 2.05, C113 2.05, C111 2.05, C109 2.05, C117 2.05", "O118": "C117 1.14"}, "bader_charges_e": {"Mo106": 1.45, "O118": -1.18}, "homo_lumo_gap_eV": {"r²SCAN+rVV10": 3.91, "HSE06-D3(BJ)": 4.64}}, "the bound molecule": {"bonded_neighbours_Å": {"W57": "O71 1.73, O23 1.78, O7 1.84, O10 1.90, O103 2.09", "H102": "O56 0.97", "Mo106": "C117 2.03, C113 2.05, C111 2.06, C115 2.06, C109 2.06, C107 2.07", "O118": "C117 1.15"}, "bader_charges_e": {"W57": 3.04, "H102": 0.65, "Mo106": 1.45, "O118": -1.22, "sum over the atoms from the gas": 0.0}, "gap_eV": {"r²SCAN+rVV10": 1.42, "HSE06-D3(BJ)": 1.96}, "dipole_e_Å": 0.51}}, "vibrations": {"method": "r²SCAN+rVV10, harmonic, with imaginary wavenumbers written as negative", "moving_atoms": "C6HMoO6", "zero_point_energy_less_the_reactants_eV": 0.02, "wavenumbers_per_cm": [3617, 2165, 2077, 2070, 2049, 2049, 1988, 668, 621, 620, 612, 530, 528, 523, 486, 483, 481, 433, 416, 402, 391, 386, 382, 368, 341, 340, 339, 108, 101, 95, 91, 86, 79, 73, 65, 61, 45, 38, 35, 29, 21, 12]}, "positions_Å": "O7 -0.91 4.07 14.83; O10 2.60 3.51 14.72; O23 0.45 1.77 15.51; O56 -2.88 3.59 16.56; W57 0.72 3.26 14.55; O71 0.62 2.85 12.87; H102 -2.13 3.57 17.18; O103 1.11 5.06 15.55; Mo106 2.18 2.31 19.33; C107 3.75 1.40 20.32; O108 4.61 0.91 20.87; C109 1.17 0.51 19.27; O110 0.61 -0.49 19.25; C111 3.12 1.82 17.57; O112 3.70 1.52 16.63; C113 1.33 2.74 21.15; O114 0.87 2.98 22.16; C115 3.17 4.11 19.34; O116 3.72 5.11 19.34; C117 0.58 3.20 18.44; O118 -0.34 3.72 18.00"}, "notes_on_the_binding": ["HSE06-D3(BJ)'s values are less sure, since the program warned of the surface alone and the bound molecule (dispersion reference change)."], "reactions": [{"sort": "loss of its CO to the gas", "equation": "Mo(CO)₆ → Mo(CO)₅* + CO", "outcome": "All the structures that it had calculated, on any proposed path, were then linked to their near neighbours. The top that is given is the highest structure on the lowest such chain from the whole molecule to a product of this sort, perhaps at another site. That product is the one given on the surface. The products apart are the first search's, at the same site. Any doubts or notes on a saddle or a path are the first search's. The product has a lower form, which DFT relaxed from another start, and the way to it wasn't calculated.", "doubts": ["Its top is the highest structure on the lowest way through all that DFT's search calculated, and may be no true saddle."], "values": [{"quantity": "barrier, from the bound molecule to the approximate top", "eV": {"r²SCAN+rVV10": 1.22, "HSE06-D3(BJ)": 1.46, "optB88-vdW": 1.18, "rev-vdW-DF2": 1.23}, "agreement": "The slab's 4 methods with dispersion span 0.28 eV, or 23% of r²SCAN+rVV10's value."}, {"quantity": "energy of the approximate top, from the reactants apart", "eV": {"r²SCAN+rVV10": 0.59, "HSE06-D3(BJ)": 0.67, "optB88-vdW": 0.46, "rev-vdW-DF2": 0.76}, "agreement": "The slab's 4 methods with dispersion agree on the sign, and span 0.30 eV, or 51% of r²SCAN+rVV10's value."}, {"quantity": "reaction energy with all the products on the surface, from the reactants apart", "eV": {"r²SCAN+rVV10": 0.25, "optB88-vdW": 0.09, "rev-vdW-DF2": 0.39}}, {"quantity": "reaction energy with the by-product in the gas, from the reactants apart"}, {"quantity": "the same, with the product in its settled form", "eV": {"r²SCAN+rVV10": 0.34, "HSE06-D3(BJ)": 0.33, "optB88-vdW": 0.19, "rev-vdW-DF2": 0.42}, "agreement": "The slab's 4 methods with dispersion agree on the sign, and span 0.23 eV, or 68% of r²SCAN+rVV10's value."}, {"quantity": "desorption energy of the by-product, which includes the surface's relaxation afterwards, with no barrier searched for"}], "notes": ["HSE06-D3(BJ)'s values are less sure, since the program warned of the surface before the step, the path's start, the saddle, the path's end, the surface after the step, the approximate top, the settled product and the products together on the surface (dispersion reference change)."], "states": [{"state": "the approximate top", "lengths_Å": {"Mo106–O74": 2.62, "Mo106–C107": 2.84}, "bonded_neighbours_Å": {"O74": "W29 1.71", "Mo106": "C117 1.94, C111 2.02, C109 2.02, C115 2.06, C113 2.07", "C107": "O108 1.13"}, "bader_charges_e": {"O74": -0.94, "Mo106": 1.47, "C107": 1.14}, "gap_eV": {"r²SCAN+rVV10": 0.65, "HSE06-D3(BJ)": 1.18}, "dipole_e_Å": 0.22}, {"state": "the surface after the step", "is": "a minimum", "lengths_Å": {"Mo106–O74": 2.23}, "bonded_neighbours_Å": {"O74": "W29 1.72, Mo106 2.23", "Mo106": "C117 1.97, C111 2.02, C109 2.04, C115 2.06, C113 2.07, O74 2.23"}, "bader_charges_e": {"O74": -0.98, "Mo106": 1.49}, "gap_eV": {"r²SCAN+rVV10": 0.5, "HSE06-D3(BJ)": 0.97}, "band_edges_from_the_vacuum_eV": {"r²SCAN+rVV10": {"highest_filled": -6.24, "lowest_empty": -5.74}, "HSE06-D3(BJ)": {"highest_filled": -6.56, "lowest_empty": -5.6}}, "dipole_e_Å": 0.05}, {"state": "the settled product", "bonded_neighbours_Å": {"O74": "W29 1.73, Mo106 2.22", "Mo106": "C117 1.97, C111 2.03, C115 2.03, C109 2.06, C113 2.07, O74 2.22"}, "bader_charges_e": {"O74": -1.0, "Mo106": 1.5}, "gap_eV": {"r²SCAN+rVV10": 0.6, "HSE06-D3(BJ)": 1.09}, "dipole_e_Å": 0.14}, {"state": "the products together on the surface", "bonded_neighbours_Å": {"O74": "W29 1.73, Mo106 2.23", "Mo106": "C117 1.96, C109 2.01, C111 2.05, C113 2.06, C115 2.07, O74 2.23", "C107": "O108 1.13"}, "bader_charges_e": {"O74": -1.0, "Mo106": 1.5, "C107": 1.2}, "gap_eV": {"r²SCAN+rVV10": 0.63, "HSE06-D3(BJ)": 1.12}, "dipole_e_Å": 0.1}], "vibrations_at_its_top": {"method": "r²SCAN+rVV10, harmonic, with imaginary wavenumbers written as negative", "moving_atoms": "C6H2MoO6", "zero_point_energy_less_the_reactants_eV": -0.02, "wavenumbers_per_cm": [3646, 3548, 2152, 2119, 2059, 2008, 1992, 1961, 910, 767, 707, 642, 611, 611, 561, 554, 541, 501, 480, 438, 436, 393, 387, 380, 365, 340, 325, 233, 162, 126, 122, 103, 90, 87, 84, 71, 68, 62, 59, 50, 35, 32, 28, 19, -103]}, "positions_Å": {"the approximate top": "W29 -4.65 9.80 15.63; O74 -3.76 9.57 17.07; Mo106 -1.95 8.70 18.74; C107 -3.90 6.78 17.96; O108 -4.10 5.75 18.36; C109 -0.97 9.87 17.41; O110 -0.34 10.59 16.79; C111 -1.05 7.06 17.97; O112 -0.46 6.14 17.61; C113 -2.68 10.44 19.60; O114 -3.00 11.41 20.10; C115 -2.71 7.66 20.35; O116 -3.01 7.12 21.31; C117 -0.36 8.86 19.84; O118 0.59 8.96 20.48", "the surface after the step": "W29 -4.67 9.81 15.59; O74 -3.73 9.61 17.02; Mo106 -2.98 10.77 18.78; C109 -3.36 12.56 17.87; O110 -3.56 13.60 17.44; C111 -1.08 10.76 18.08; O112 0.02 10.80 17.75; C113 -4.89 10.84 19.57; O114 -5.92 10.93 20.05; C115 -2.59 9.05 19.84; O116 -2.34 8.13 20.48; C117 -2.34 11.80 20.32; O118 -1.96 12.42 21.22"}}], "rates": {"about": "Rates are by transition-state theory, from each named method's energies on r²SCAN+rVV10's structures, with a value for each temperature. The spread is the range of the methods' logarithms. rev-vdW-DF2 and optB88-vdW are close kin, so their agreement shows little. Gases are ideal, with their translation, rigid rotation, symmetry number and spin. Calculated vibrations are r²SCAN+rVV10's harmonic ones, of the whole molecule and of the surface's light atoms that it engages. A small imaginary one counts as real, and any under 50 cm⁻¹ is raised to that. Every site is taken to cover 0.2 nm², to match the calculated one, to ignore its neighbours and to trap each molecule that strikes it while it's empty. Desorption follows from that by detailed balance. “At once” marks a constant over kT/h, about 10¹³ s⁻¹, where this theory fails and no spread is given. A reaction's rate is how fast an unreacted site is converted for good, if that were its only reaction. A product can fall back until its by-product leaves, or until a further step uses it up, which is assumed to take a second. Only the time that a site spends unreacted is counted, so a rate can exceed that step's. The rate includes the wait for a molecule, so it can't exceed the collisions, and methods that all reach that limit may still differ on the barrier. Tunnelling, other conformers and a weakly bound molecule's free gliding are left out, so the spread isn't the whole error. These are single steps on an ideal face, and not rates of growth.", "celsius": [150, 250, 350, 450], "gas_pressure_Pa": 10, "log10_collisions_with_a_site_per_second": [4.2, 4.2, 4.1, 4.1], "the_whole_molecule": {"vibrations": "calculated", "entropy_of_adsorption_J_per_mol_K_at_250_C_and_1_bar": -168, "desorption": {"log10_prefactor_per_second_at_250_C": 16.7, "log10_rate_constant_per_second": {"r²SCAN+rVV10": [10.6, 11.8, 12.6, 13.1], "rev-vdW-DF2": [12.5, "at once", "at once", "at once"], "optB88-vdW": [9.5, 10.9, 11.8, 12.5], "HSE06-D3(BJ)": [8.6, 10.2, 11.2, 11.9], "ωB97M-V": [10.2, 11.4, 12.3, 12.8], "spread": [3.9, null, null, null]}}, "log10_share_of_sites_taken_if_it_did_not_react": {"r²SCAN+rVV10": [-6.4, -7.7, -8.5, -9.0], "rev-vdW-DF2": [-8.4, -9.2, -9.8, -10.2], "optB88-vdW": [-5.3, -6.8, -7.7, -8.4], "HSE06-D3(BJ)": [-4.4, -6.0, -7.1, -7.9], "ωB97M-V": [-6.0, -7.3, -8.2, -8.8], "spread": [4.0, 3.2, 2.7, 2.3]}}, "reactions": [{"equation": "Mo(CO)₆ → Mo(CO)₅* + CO", "note": "An approximate top stands in for its transition state, so its rate is rough.", "vibrations": "calculated", "over_its_transition_state_from_the_bound_molecule": {"log10_prefactor_per_second_at_250_C": 13.1, "log10_rate_constant_per_second": {"r²SCAN+rVV10": [-1.2, 1.5, 3.4, 4.7], "rev-vdW-DF2": [-1.3, 1.5, 3.3, 4.7], "optB88-vdW": [-0.8, 1.9, 3.7, 5.0], "HSE06-D3(BJ)": [-4.1, -0.8, 1.4, 3.0], "spread": [3.3, 2.7, 2.3, 2.0]}}, "log10_reverse_rate_constant_per_second": {"r²SCAN+rVV10": [8.1, 8.9, 9.5, 9.9], "rev-vdW-DF2": [7.8, 8.7, 9.3, 9.7], "optB88-vdW": [7.8, 8.7, 9.3, 9.7], "HSE06-D3(BJ)": [7.4, 8.4, 9.0, 9.5], "spread": [0.7, 0.5, 0.5, 0.4]}, "desorption_of_its_by_product": {"log10_rate_constant_per_second": {"r²SCAN+rVV10": ["at once", "at once", "at once"], "rev-vdW-DF2": ["at once", "at once", "at once", "at once"], "optB88-vdW": [12.4, "at once", "at once"], "HSE06-D3(BJ)": ["at once", "at once", "at once", "at once"]}}, "log10_chance_that_a_colliding_molecule_reacts_before_it_leaves": {"r²SCAN+rVV10": [-11.9, -10.3, -9.2, -8.4], "rev-vdW-DF2": [-13.8, -11.9, -10.6, -9.5], "optB88-vdW": [-10.3, -9.1, -8.2, -7.5], "HSE06-D3(BJ)": [-12.7, -11.0, -9.8, -8.9], "spread": [3.5, 2.8, 2.4, 2.0]}, "log10_rate_per_site_per_second": {"r²SCAN+rVV10": [-7.7, -6.2, -5.1, -4.3], "rev-vdW-DF2": [-9.6, -7.8, -6.4, -5.5], "optB88-vdW": [-6.1, -4.9, -4.1, -3.4], "HSE06-D3(BJ)": [-8.5, -6.8, -5.7, -4.8], "spread": [3.5, 2.9, 2.3, 2.1]}}]}, "notes_on_the_results": {"doubts": ["D3's coefficients for W switch near these structures, by a step of about 0.13 eV for each such atom, so HSE06-D3(BJ)'s values are less sure."]}, "run_times": ["placing of the adsorbate's starts, by geometry alone: 3 s on 4 vCPUs (Intel Xeon).", "relaxations with a learned potential, and not DFT, 2 runs (118 atoms): 3 to 59 s each on one shared H100.", "anneals by molecular dynamics, and relaxations with a learned potential, and not DFT, 2 runs (116 to 118 atoms): 45 to 57 s each on one shared H100.", "search for poses with the learned potential PET-MAD-S 1.6.0 and D3 (118 atoms): 1,403 s on 16 vCPUs (AMD EPYC).", "r²SCAN+rVV10 relaxation, with the learned potential PET-MAD choosing the steps, 11 runs (105 to 118 atoms): 43 to 478 s each on 16 vCPUs (AMD EPYC, Intel Xeon).", "r²SCAN+rVV10 single point, with a search for lower electronic states, 9 runs (105 to 118 atoms): 87 to 192 s each on 16 vCPUs (AMD EPYC).", "r²SCAN+rVV10 relaxation of a molecule in the DFT code, with the learned potential PET-MAD choosing the steps, 2 runs (2 to 13 atoms): 30 to 85 s each on 8 vCPUs (AMD EPYC, Intel Xeon).", "r²SCAN+rVV10 single point of a molecule in the DFT code, with a search for lower electronic states, 2 runs (2 to 13 atoms): 46 to 50 s each on 8 vCPUs (AMD EPYC, Intel Xeon).", "search for the step's paths with the learned potential PET-MAD and D3(BJ) (118 atoms): 4,981 s on 16 vCPUs (AMD EPYC).", "first guesses at the step's saddles with the learned potential PET-MAD and D3(BJ) (118 atoms): 448 s on 16 vCPUs (AMD EPYC).", "searches for saddles and their ends with a learned potential, and not DFT, 3 runs (118 atoms): 21 to 243 s each on one shared H100.", "turning groups about their bonds, with no energies: 3 s on 4 vCPUs (AMD EPYC).", "checks of the proposed structures with the learned potential PET-MAD and D3(BJ) (118 atoms): 215 s on 8 vCPUs (AMD EPYC).", "r²SCAN+rVV10 search for saddles and their ends in the DFT code, with the learned potential PET-MAD choosing the steps (118 atoms): 12,423 s on 16 vCPUs (AMD EPYC).", "rev-vdW-DF2 single point of a molecule in the DFT code, with a search for lower electronic states, 2 runs (2 to 13 atoms): 17 to 25 s each on 8 vCPUs (AMD EPYC, Intel Xeon).", "optB88-vdW single point of a molecule in the DFT code, with a search for lower electronic states, 2 runs (2 to 13 atoms): 18 to 25 s each on 8 vCPUs (AMD EPYC, Intel Xeon).", "HSE06-D3(BJ) single point of a molecule in the DFT code, with a search for lower electronic states (13 atoms): 9 s on one H200.", "HSE06-D3(BJ) single point of a molecule in the DFT code, with a search for lower electronic states (2 atoms): 13 s on 8 vCPUs (Intel Xeon).", "rev-vdW-DF2 single point, with a search for lower electronic states, 3 runs (105 to 118 atoms): 56 to 127 s each on 16 vCPUs (AMD EPYC, Intel Xeon).", "optB88-vdW single point, with a search for lower electronic states, 3 runs (105 to 118 atoms): 62 to 96 s each on 16 vCPUs (AMD EPYC, Intel Xeon).", "HSE06-D3(BJ) single point, with a search for lower electronic states, 2 runs (105 to 118 atoms): 17 to 19 s each on one H200.", "rev-vdW-DF2 single points on 4 structures in the DFT code, with a search for lower electronic states (118 atoms): 303 s on 16 vCPUs (Intel Xeon).", "optB88-vdW single points on 4 structures in the DFT code, with a search for lower electronic states (118 atoms): 242 s on 16 vCPUs (AMD EPYC).", "HSE06-D3(BJ) single points on 4 structures in the DFT code, with a search for lower electronic states (118 atoms): 79 s on one H200.", "r²SCAN+rVV10 force constants by finite differences in the DFT code, 8 runs (105 to 118 atoms): 81 to 1,337 s each on 16 vCPUs (AMD EPYC).", "r²SCAN+rVV10 force constants by finite differences in the DFT code, 2 runs (2 to 13 atoms): 76 to 432 s each on 8 vCPUs (AMD EPYC, Intel Xeon).", "ωB97M-V single point, with a search for lower electronic states, 2 runs (105 to 118 atoms): 50 to 59 s each on one H200.", "ωB97M-V single point of a molecule in the DFT code, with a search for lower electronic states (13 atoms): 17 s on one H200.", "r²SCAN+rVV10 single point, with a search for lower electronic states, 3 runs (105 to 118 atoms): 90 to 465 s each on 32 vCPUs (AMD EPYC, Intel Xeon).", "r²SCAN+rVV10 relaxation, with the learned potential PET-MAD choosing the steps, 2 runs (105 to 118 atoms): 86 to 695 s each on 32 vCPUs (AMD EPYC, Intel Xeon).", "r²SCAN+rVV10 force constants by finite differences in the DFT code, 5 runs (105 to 118 atoms): 232 to 986 s each on 32 vCPUs (AMD EPYC, Intel Xeon).", "rev-vdW-DF2 single point, with a search for lower electronic states, 2 runs (118 atoms): 32 to 36 s each on 32 vCPUs (AMD EPYC).", "optB88-vdW single point, with a search for lower electronic states, 2 runs (118 atoms): 130 to 196 s each on 32 vCPUs (Intel Xeon).", "HSE06-D3(BJ) single point, with a search for lower electronic states, 2 runs (118 atoms): 21 to 22 s each on one H100.", "HSE06-D3(BJ) single point, with a search for lower electronic states (116 atoms): 726 s on 16 vCPUs (Intel Xeon)."]}